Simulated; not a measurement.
{"what": "the Ti 2p and N 1s XPS lines at a defect", "defect": "a vacancy of N", "place": "4.2 Å inside the electrode from interface 1", "stack": "monoclinic HfO₂(010) between TiN(001) electrodes with 3.7 more O per nm²", "series": ["XPS lines: A vacancy of N, in a stack of monoclinic HfO₂(010) between TiN(001) electrodes with 3.7 more O per nm², by its depth"], "model": "The clean cell has 296 atoms and an area of 107 Å², with sides of 10.6 and 10.7 Å. It repeats the electrode and the oxide with no vacuum, so it's a shorted capacitor with two interfaces, whose outer planes of metal are 21.8 Å apart. The electrode is 5 atomic planes of rock-salt TiN(001). It's strained by +2.5% and −3.0% in the plane, to fit the oxide, which has r²SCAN's lattice. The oxide has 4 O atoms beyond its formula for each interface. From interface 1 to 2, its planes of 8 cations have 12, 16, 16, 16, 16, 16, 16 and 12 O atoms before, between and after them. The learned potential PET-MAD annealed its faces from 2200 K, with springs that kept the electrode whole and the layers from mixing. r²SCAN took the lowest of 3 such stacks, tried 14 local disturbances on it (none of the last round lowered it by over 0.06 eV), and relaxed its atoms and period. It is one model, and a real interface has many structures. ", "method": "XPS binding energies by ΔSCF in VASP 6.6.1, with plane waves to 420 eV and PAW potentials, in the meta-GGA r²SCAN, the meta-GGA LAK and the GGA PBEsol, each self-consistent. A binding energy is the total energy with one core electron taken from one atom, less the ground state's, with the atoms held. The valence electrons relax about the hole. The hole is spherical and has no spin, and the other core electrons are frozen, so there are no multiplets, spin–orbit splittings, satellites or widths. The structures were relaxed beforehand in our DFT code's r²SCAN. The runs have the one k-point (¼, ¼, 0), 0.2 eV of Gaussian smearing and no spin. The electron goes to the Fermi level, so the cell stays neutral. The hole's periodic images are removed by this study's own model of a Gaussian charge between grounded plates, with the oxide's calculated optical permittivity. The metal's electrons screen the hole, partly on its own atom, whose gain is counted in the bands within about 1 eV of the Fermi level. Holes are made only in the metal and within about 5.5 Å of it, since in so small a cell a further one and its images can pull the oxide's conduction band down to the Fermi level. The defect has the lowest form that a search found near its site, from starts that were built by rule or proposed by learned potentials. It's named as it was built, and its bonds show what it became. Only a few of the added and near atoms have a hole. Most near ones were picked for a bond to an added atom or for the largest change of their potential in our DFT code, so they aren't typical. The Fermi level sets its charge. Its own images are removed by that model too, with the static permittivity and a charge that is fitted to the far atoms' levels. The PAW files are Hf_sv_GW, N, O and Ti_sv. Where mixing didn't settle, a run went on by direct minimisation, and any error from FEXCP is that first try's.", "known_errors": "Against measurements, this study's HSE06 values (r²SCAN's at metals) were off on average by 0.32 eV (28.4%) in 55 shifts of atoms at interfaces or defects (with the right sign in 50 of the 51 of 0.3 eV or more), 0.33 eV (12.1%) in 16 shifts between layers (with the right sign in 16 of the 16 of 0.3 eV or more) and 0.42 eV (42% of a typical shift of 1 eV) in 38 lines counted from another element's or from a metal's Fermi level. Our marks are 25% with nine right signs in ten for each of the first two groups, and 0.5 eV for the third. By those, the first misses. Without GeO₂'s values, whose miss led us to change Ge's PAW file, the first group was 0.29 eV (26.6%) off, and the first misses. 49 more measured values have no calculated one. A measured peak's assignment to a bonding is itself often inferred, and some were measured on another shell, as Ga's and Ge's 3d. As a test of the frozen core, HSE06's shifts between gas molecules were set against all-electron ΔSCF in PySCF: Ti 2p was, in one shift, 0.29 eV (7%) too large; N 1s was, on average over 5 shifts, 0.07 eV (2%) off. The oxide's binding energies include this model's interface dipole, and are probably too high: against 18 measurements, such stacks' barriers for electrons in our DFT code's HSE06 were 0.8 eV off on average (25%) with oxidised interfaces and 1.3 eV (42%) with stoichiometric ones, mostly too low. In r²SCAN, in two stacks on Ru, a 4 × 4 mesh of k-points lowered the metal's line by 0.12 to 0.13 eV, which can be most of a metal atom's shift, and six of the oxide's by up to 0.06 eV (6% of a shift of 1 eV). In four stacks, twice the area moved eight of the oxide's lines by −0.07 to +0.12 eV. It raised most those whose hole draws part of an electron into the oxide, as happens where the barrier is low. ", "conventions": "A shift is positive where the binding energy is higher, and counts from a layer's mean line in the clean stack: Ti 2p and N 1s from that of the electrode. A mean line is that of the layer's regular inner atoms, with their mean initial state and the mean screening of up to three of them. In the oxide they are those 3 to 5.5 Å from the metal, which screens them more than it would a thick film, and so unevenly that this zero is uncertain by a few tenths of an eV. A shift's initial-state part is that of the core's Kohn–Sham level in the ground state, and its final-state part is the rest, which comes from how the hole is screened. Each binding energy is calculated as a difference from the same line in a gas, and put on an absolute scale by the measured Ti 2p₃/₂ at 465.4 eV in TiCl₄ (as given in Kahk, Faraday Discuss., 236, 364, 2022) and N 1s at 405.56 eV in NH₃ (as given in Huang, J. Chem. Theory Comput., 20, 7990, 2024). A shift uses no measured value. Bader charges are our DFT code's, in r²SCAN, without the hole. Atoms keep their numbers in the clean stack. A depth counts from the plane that divides two layers, which an interface's own atoms can lie on either side of. Added atoms follow the last. A change is an atom's binding energy with the defect, less its own in the clean stack. Places in Å count from the defect's centre, with z across the layers.", "mean_lines_of_the_clean_stack": [{"line": "Ti 2p", "layer": "electrode", "inner_atoms": 12, "of_which_a_hole_counts_in_the_mean": 1, "shift_eV": "the zero", "Ti 2p₃/₂ binding energy from the Fermi level, eV": {"r²SCAN": 454.97, "LAK": 454.84, "PBEsol": 455.43}, "standard_deviation_of_their_initial_state_shifts_in_PBEsol_eV": 0.02}, {"line": "N 1s", "layer": "electrode", "inner_atoms": 12, "of_which_a_hole_counts_in_the_mean": 1, "shift_eV": "the zero", "N 1s binding energy from the Fermi level, eV": {"r²SCAN": 397.16, "LAK": 397.1, "PBEsol": 397.37}, "standard_deviation_of_their_initial_state_shifts_in_PBEsol_eV": 0.01}], "the_same_atoms_in_the_clean_stack": [{"atom": "Ti93", "place": "2.2 Å into the electrode from the electrode's outer plane at interface 1", "bonds_angstrom": {"N108": 2.084, "N60": 2.09, "N89": 2.101, "N81": 2.108, "N90": 2.115, "N80": 2.123}, "bader_charge": 1.87, "Ti 2p shift, eV": {"r²SCAN": 0.18, "LAK": 0.19, "PBEsol": 0.12}, "parts_of_PBEsol's_shift_eV": {"initial_state": 0.12, "final_state": 0.0}, "Ti 2p₃/₂ binding energy from the Fermi level, eV": {"r²SCAN": 455.14, "LAK": 455.03, "PBEsol": 455.55}}, {"atom": "N89", "place": "2.1 Å into the electrode from the electrode's outer plane at interface 1", "bonds_angstrom": {"Ti95": 2.086, "Ti93": 2.101, "Ti92": 2.11, "Ti96": 2.122, "Ti71": 2.182, "Ti119": 2.244}, "bader_charge": -1.8, "N 1s shift, eV": {"r²SCAN": -0.12, "LAK": -0.13, "PBEsol": -0.11}, "parts_of_PBEsol's_shift_eV": {"initial_state": -0.11, "final_state": 0.0}, "N 1s binding energy from the Fermi level, eV": {"r²SCAN": 397.04, "LAK": 396.97, "PBEsol": 397.26}}], "with_the_defect": [{"place": "4.2 Å into the electrode from the electrode's outer plane at interface 1", "broken_bonds_angstrom": {"Hf130–O149": 3.02}, "atoms_with_a_hole": [{"atom": "Ti93", "which": "2.2 Å from the defect's centre", "place": "2.1 Å into the electrode from the electrode's outer plane at interface 1", "bonds_angstrom": {"N108": 2.057, "N81": 2.097, "N89": 2.1, "N90": 2.107, "N80": 2.126}, "bader_charge": 1.6, "Ti 2p shift, eV": {"r²SCAN": -0.14, "LAK": -0.12, "PBEsol": -0.19}, "parts_of_PBEsol's_shift_eV": {"initial_state": -0.22, "final_state": 0.03}, "Ti 2p₃/₂ binding energy from the Fermi level, eV": {"r²SCAN": 454.83, "LAK": 454.72, "PBEsol": 455.24}, "change_eV": {"r²SCAN": -0.32, "LAK": -0.31, "PBEsol": -0.31}, "parts_of_PBEsol's_change_eV": {"initial_state": -0.34, "final_state": 0.03}}, {"atom": "N89", "which": "3.0 Å from the defect's centre", "place": "2.1 Å into the electrode from the electrode's outer plane at interface 1", "bonds_angstrom": {"Ti95": 2.079, "Ti92": 2.099, "Ti93": 2.1, "Ti96": 2.121, "Ti71": 2.16, "Ti119": 2.166}, "bader_charge": -1.85, "N 1s shift, eV": {"r²SCAN": 0.05, "LAK": 0.04, "PBEsol": 0.05}, "parts_of_PBEsol's_shift_eV": {"initial_state": 0.01, "final_state": 0.04}, "N 1s binding energy from the Fermi level, eV": {"r²SCAN": 397.21, "LAK": 397.14, "PBEsol": 397.43}, "change_eV": {"r²SCAN": 0.17, "LAK": 0.17, "PBEsol": 0.17}, "parts_of_PBEsol's_change_eV": {"initial_state": 0.11, "final_state": 0.06}}], "near_atoms_angstrom": {"Ti71": [2.1, -0.44, 0.0], "Ti45": [-0.01, 0.01, -2.16], "Ti65": [-2.12, 0.44, -0.02], "Ti93": [-0.02, -0.01, 2.18], "Ti72": [-0.32, -2.16, 0.0], "Ti64": [0.3, 2.17, 0.02], "N59": [2.35, 1.68, 0.0], "N61": [-2.38, -1.67, 0.0], "N41": [2.04, -0.42, -2.15], "N89": [2.04, -0.42, 2.16], "N81": [-2.07, 0.43, 2.13], "N80": [0.29, 2.09, 2.15], "N33": [-2.07, 0.43, -2.15], "N32": [0.29, 2.11, -2.13], "N42": [-0.32, -2.09, -2.15], "N90": [-0.32, -2.1, 2.15], "N69": [1.74, -2.52, 0.0]}, "PBEsol's initial-state changes of the near atoms' lines, with no hole, eV": {"Ti71 2p": -0.27, "Ti45 2p": -0.34, "Ti65 2p": -0.28, "Ti93 2p": -0.34, "Ti72 2p": -0.31, "Ti64 2p": -0.32, "N59 1s": 0.06, "N61 1s": 0.06, "N41 1s": 0.05, "N89 1s": 0.11, "N81 1s": 0.07, "N80 1s": 0.03, "N33 1s": 0.04, "N32 1s": 0.06, "N42 1s": 0.07, "N90 1s": 0.05, "N69 1s": 0.0}}], "agreement_of_the_functionals_on_the_changes": {"margin": 0.1, "all methods": {"on_each_atom's_sign": {"agree": 2, "disagree": 0}, "on_each_pair's_order": {"agree": 1, "disagree": 0}}, "LAK against r²SCAN": {"on_each_atom's_sign": {"agree": 2, "disagree": 0}, "on_each_pair's_order": {"agree": 1, "disagree": 0}, "mean_difference": 0.005, "mean_absolute_difference_as_percent_of_the_mean_size": 2.0, "mean_absolute_difference_in_changes_between_atoms_as_percent_of_their_mean_size": 2.0}, "PBEsol against r²SCAN": {"on_each_atom's_sign": {"agree": 2, "disagree": 0}, "on_each_pair's_order": {"agree": 1, "disagree": 0}, "mean_difference": 0.005, "mean_absolute_difference_as_percent_of_the_mean_size": 2.0, "mean_absolute_difference_in_changes_between_atoms_as_percent_of_their_mean_size": 2.0}}, "median minutes for one hole on 32 CPUs, with each functional starting from the last one's orbitals": {"PBEsol": 11.9, "r²SCAN": 11.2, "LAK": 14.7}, "run_times": ["single points of the ground state in VASP, in PBEsol, then r²SCAN, then LAK, 2 runs (295 to 296 atoms): 2,645 to 3,055 s each on 32 vCPUs (AMD EPYC, Intel Xeon).", "single points with a core hole in VASP, in PBEsol, then r²SCAN, then LAK, 6 runs (295 to 296 atoms): 1,649 to 4,031 s each on 32 vCPUs (AMD EPYC, Intel Xeon)."]}